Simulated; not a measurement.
{"formula": "MnFeRu4Ga2", "space_group": "P4/mmm", "property": "orbital make-up of the electronic states", "method": {"name": "r²SCAN, with Löwdin's projections of the states", "program": "our DFT code", "known_error": "In our tests on 61 crystals, our DFT code and VASP agreed within 0.05 eV on a centre and 1 point on a share nine times in ten, but another choice of orbitals often changes a share by 10 to 60% of itself, and typically moves a centre by 0.1 eV, or by 0.3 for an early metal's d and 0.7 for a metal's p."}, "notes": ["Our DFT code projects the states on free atoms' orbitals, made orthogonal by Löwdin's method, and our own script averages over energy, so counts and shares are approximate.", "A shell's centre is the mean energy of the middle 80% of its filled states, over all its element's atoms, and its marks are the means around their 10% and 90% points. Its count includes its share of the bonds, so a formally empty shell has one too.", "Energies are from the Fermi level, and states are counted down to −12 eV, or −17 for Ga 4s and Ga 4p. A shell may have gaps between its marks, so its centre is a mean and needn't be a level. Weight in a distant band can pull a mark far out, and the centre too.", "Densities of states are of both spins, and are converged to about 5%, except beside narrow peaks and in dips. Those at the Fermi level are averaged over about 0.1 eV, so beside a steep edge they take in its tail.", "The rest of the states lies in shells that aren't named, such as most elements' outer s, or in no orbital, as between the atoms. Most metals' empty p shells aren't projected on, so their neighbours' counts and shares take in part of that weight.", "The remaining notes are on the crystal's structure and ground state.", "r²SCAN puts the magnetic metals Cr, Fe and Co too low in energy beside many of their compounds, so one that has been made can seem unstable, most of all where that element is among its competing phases.", "r²SCAN can give a metal moments that are too large, or that the real one lacks, and can choose the wrong order."], "structure": {"cell": {"a": 4.213, "c": 5.953}, "sites": [["Mn", "1a", 0, 0, 0], ["Fe", "1d", 0.5, 0.5, 0.5], ["Ru", "4i", 0, 0.5, 0.2503], ["Ga", "1b", 0, 0, 0.5], ["Ga", "1c", 0.5, 0.5, 0]], "relaxed_in": "r²SCAN", "starting_structure": "a calculated one from the Open Quantum Materials Database"}, "values": {"filled_shells": {"Mn 3d": {"electrons_per_atom": 5.5, "centre_eV": -2.73, "lower_mark_eV": -4.6, "upper_mark_eV": -1.1}, "Fe 3d": {"electrons_per_atom": 6.4, "centre_eV": -3.63, "lower_mark_eV": -5.2, "upper_mark_eV": -1.6}, "Ru 4d": {"electrons_per_atom": 7.4, "centre_eV": -2.52, "lower_mark_eV": -5.0, "upper_mark_eV": -0.7}, "Ga 4s": {"electrons_per_atom": 1.1, "centre_eV": -7.37, "lower_mark_eV": -8.9, "upper_mark_eV": -2.3}, "Ga 4p": {"electrons_per_atom": 2.3, "centre_eV": -3.76, "lower_mark_eV": -5.9, "upper_mark_eV": -1.2}}, "states_at_the_fermi_level_per_eV_per_atom": 0.54, "mean_states_per_eV_per_atom_in_ranges_from_the_fermi_level": {"−1.5 to 0 eV": 0.97, "−0.3 to 0 eV": 0.57, "0 to 0.3 eV": 0.56, "0 to 1.5 eV": 0.67}, "shares_at_the_fermi_level_percent": {"Ru 4d": 76, "Mn 3d": 9, "Fe 3d": 7, "Ga 4p": 4, "Ga 4s": 1, "the rest": 3}, "states_at_the_fermi_level_per_eV_per_atom_of_its_element": {"Mn 3d": 0.41, "Fe 3d": 0.29, "Ru 4d": 0.83, "Ga 4s": 0.019, "Ga 4p": 0.082}}, "ground_state": {"method": "r²SCAN", "program": "our DFT code", "energy_above_hull_meV_per_atom": 1, "magnetic_order": "antiferromagnetic"}, "notes_on_the_results": {"notes": ["Within 1.5 eV of the Fermi level the density of states, per eV and atom and averaged over about 0.1 eV, is highest (1.80) at −1.45 eV. It stays above half of that from −2.58 to −1.12 eV, which reaches beyond those 1.5 eV. Within 1.5 eV of the Fermi level it is lowest (0.48) at +0.40 eV."]}, "run_times": {"this_property": ["Our DFT code, r²SCAN single point with density of states (16 atoms, 225 k-points, 1,600-point k-mesh for the density of states, spin-polarised): 97 s on 16 vCPUs (AMD EPYC)."]}}